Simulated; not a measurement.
{"formula": "Ni2Pt", "space_group": "P-1", "property": "electric field gradients and quadrupole couplings", "method": {"name": "r²SCAN", "program": "our DFT code", "known_error": "These runs use our DFT code's usual PAW data, as the ground state did."}, "notes": ["The gradients are for atoms at rest. Vzz is the tensor's principal value of largest size. A coupling is the size of eQVzz/h, for the isotope's tabulated quadrupole moment Q (Stone, IAEA, INDC(NDS)-0833, 2021). A site's number counts its element's sites in the structure's order.", "Spin–orbit coupling is left out, which can move the gradients at and beside Pt. In our tests it moved some heavy elements' by next to nothing, and Bi's in Bi₂Se₃ by over half.", "The gradients are those of the magnetic state, whose order, uneven filling of the orbitals or slight distortion can give a site a gradient or an asymmetry that the structure's symmetry forbids. Where it makes a site's atoms differ, the largest is given. An NQR line leaves out the hyperfine field of that order, which would split it.", "The remaining notes are on the crystal's structure and ground state.", "r²SCAN can give a metal moments that are too large, or that the real one lacks, and can choose the wrong order."], "caution": "Some of these results are doubtful; see the notes after them.", "values": {"sites": {"Ni1": {"Vzz_1e21_V_per_m2": 0.88, "asymmetry": 0.86, "isotope": "61Ni", "quadrupole_coupling_size_MHz": 3.45, "highest_NQR_line_MHz": 1.93}, "Ni2": {"Vzz_1e21_V_per_m2": -0.58, "asymmetry": 0.71, "isotope": "61Ni", "quadrupole_coupling_size_MHz": 2.27, "highest_NQR_line_MHz": 1.23}, "Ni3": {"Vzz_1e21_V_per_m2": -0.63, "asymmetry": 0.6, "isotope": "61Ni", "quadrupole_coupling_size_MHz": 2.49, "highest_NQR_line_MHz": 1.32}, "Ni4": {"Vzz_1e21_V_per_m2": 1.16, "asymmetry": 0.49, "isotope": "61Ni", "quadrupole_coupling_size_MHz": 4.56, "highest_NQR_line_MHz": 2.37}, "Pt1": {"Vzz_1e21_V_per_m2": 2.31, "asymmetry": 0.41, "Vzz_axis": "at 28° to its shortest bond (to Ni)"}, "Pt2": {"Vzz_1e21_V_per_m2": -2.69, "asymmetry": 0.23, "Vzz_axis": "at 42° to its shortest bond (to Ni)"}}}, "structure": {"cell": {"a": 4.492, "b": 5.178, "c": 6.873, "alpha": 78.66, "beta": 77.57, "gamma": 73.13}, "sites": [["Ni", "2i", 0.2405, 0.0777, 0.4209], ["Ni", "2i", 0.2427, 0.9166, 0.0868], ["Ni", "2i", 0.2472, 0.5872, 0.4207], ["Ni", "2i", 0.2504, 0.7503, 0.7389], ["Pt", "2i", 0.2554, 0.404, 0.0954], ["Pt", "2i", 0.261, 0.2386, 0.7402]], "relaxed_in": "r²SCAN", "starting_structure": "a calculated one from the Alexandria database"}, "ground_state": {"method": "r²SCAN", "program": "our DFT code", "energy_above_hull_meV_per_atom": 27, "magnetic_order": "ferromagnetic"}, "notes_on_the_results": {"notes": ["At Pt1, a coarser mesh of k-points changes the gradient by 5%.", "By Löwdin's projections in our DFT code, Pt1's d orbitals hold 9.04 electrons, and dxy + dx²−y² − (dxz + dyz)/2 − dz² is −0.02, with z along the axis of Vzz; Pt2's d orbitals hold 9.04 electrons, and dxy + dx²−y² − (dxz + dyz)/2 − dz² is +0.02, with z along the axis of Vzz. These counts move charge from anions to cations, so they compare only between sites with like neighbours, and to about 0.03 electron. A positive imbalance makes Vzz more positive, but uneven p orbitals, which aren't counted, often outweigh it.", "The gradient at Pt1 and Pt2 is what is left of large parts that cancel.", "The gradient at Ni1, Ni2, Ni3 and Ni4 is less sure than the known error says. In our repeats of gradients over 0.3 × 10²¹ V/m² that passed our other checks, our DFT code's and VASP's sizes differed by over a quarter at 17 of 48 sites of Ni, against 4% of the sites of most other elements.", "At Ni1, Ni2, Ni3 and Ni4, a coarser mesh of k-points may change the gradient by up to a quarter, or by 0.04 × 10²¹ V/m² where it is small.", "We haven't compared a gradient at Pt1 and Pt2 with measurement, so the known error doesn't cover it.", "Where the asymmetry is near 1, Vzz's sign and axis say little.", "The remaining notes are on the crystal's structure and ground state.", "Another structure of this formula, one from Alexandria in space group Cmcm, lies 20 meV per atom below the crystal."]}, "run_times": {"this_property": ["Our DFT code, r²SCAN single point with electric field gradients (12 atoms, 1,344 k-points, spin-polarised): 3.8 min on 16 vCPUs (Intel Xeon).", "Our DFT code, r²SCAN single point with electric field gradients on a coarser k-mesh as a check (12 atoms, 660 k-points, spin-polarised): 3.3 min on 16 vCPUs (Intel Xeon).", "Our DFT code, r²SCAN single point (12 atoms, 660 k-points, spin-polarised): 4.0 min on 16 vCPUs (Intel Xeon).", "Together these used 2.9 vCPU-hours."]}}